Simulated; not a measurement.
{"formula": "Ti5Si2Sb2", "space_group": "Cmce", "property": "optical response and colour of a metal", "method": {"name": "r²SCAN", "program": "dft", "known_error": "In our tests on 21 metals, its reflectance near 633 nm missed the measured one by 4 percentage points in the median, but by 19 to 28 in copper, TiN and AuAl₂, and in an earlier test by 38 in VN."}, "notes": ["The spectrum is that of independent particles, without local fields or spin–orbit coupling. The free electrons' damping isn't calculated, but taken as 0.1 eV. The transitions between bands are smeared by 0.1 eV, and their lifetimes, which would smooth peaks and dips, are left out.", "A reflectance is a flat surface's at normal incidence, and the colour is that of its mirror reflection in daylight. They and ε are means over polarisations. The film is free-standing and has that mean ε, and the sunlight is AM1.5G. The sphere is far smaller than the wavelength, and a value for a range is a mean over photon energy.", "The lowest plasmon is taken as the first energy at which ε₁ rises through zero with an ε₂ under 2, or under 5 if that zero is sharp. The strongest peak of energy loss can lie far higher. Over 8 eV ε₁ often grazes zero, so the plasmon can be many eV wide, and another zero could have counted. Its energy hasn't been tested against measurement."], "structure": {"cell": {"a": 13.452, "b": 6.873, "c": 6.807}, "sites": [["Ti", "4a", 0, 0, 0], ["Ti", "16g", 0.1209, 0.1641, 0.3315], ["Si", "8f", 0, 0.1272, 0.6258], ["Sb", "8d", 0.209, 0, 0]], "relaxed_in": "r²SCAN", "starting_structure": "a calculated one from the Alexandria database"}, "values": {"unscreened_plasma_energy_of_free_electrons_eV": 1.83, "least_unscreened_plasma_energy_over_polarisations_eV": 1.75, "polarisation_of_plasmon_and_onset": "none, as they are those of the mean ε", "lowest_plasmon_eV": 18.09, "interband_onset_eV": null, "reflectance_percent": {"450 nm": 44, "550 nm": 43, "633 nm": 46, "650 nm": 47}, "permittivity_at_633_nm": {"ε1": 3.1, "ε2": 15}, "interband_ε2": {"0.5 eV": 68, "0.75 eV": 53, "1 eV": 36, "1.25 eV": 25, "1.5 eV": 20, "2 eV": 15, "3 eV": 14, "5 eV": 11}, "colour_CIELAB": {"L*": 72, "a*": 1, "b*": 0, "C*": 1}, "sunlight_absorbed_by_an_opaque_piece_percent": 48, "daylight_through_a_10_nm_film_percent": 30, "width_of_hyperbolic_range_eV": 0.0, "absorption_of_a_small_sphere_in_water_um2_per_um3": {"400 to 700 nm": 14, "700 to 1350 nm": 6.2}, "mean_interband_ε2_from_800_to_2500_nm": 39}, "ground_state": {"method": "r²SCAN", "program": "dft", "energy_above_hull_meV_per_atom": 0, "magnetic_order": "none"}, "notes_on_the_results": {"notes": ["The free electrons' plasma energy is 1.83 eV (1.8 along a, 1.9 along b and 1.8 along c). The mean ε₁ first rises through zero at 0.13 eV, but with an ε₂ of 248 that is too damped to count as a plasmon. The lowest zero that is sharp, or has little loss, is the plasmon at 18.09 eV.", "The mean ε₂ of the transitions between bands is already over 1 at 0.3 eV, the lowest energy that is looked at, so no onset is given. A clear window, in which it stays under 1 just above the plasmon, is looked for only where the plasmon lies under 5 eV.", "At 633 nm, depending on the polarisation, it reflects 45% along a, 45% along b and 48% along c, a contrast of 3 points.", "The absorption of a small sphere of it in water has no strong, clear peak between 0.5 and 5 eV, but rises to 43 μm² per μm³ by 5 eV. The sphere's plasmon needs ε₁ near −3.5 and a small ε₂.", "From 1.01 eV to 1.78 eV, ε₁ is negative for one polarisation and positive for another, and that is the widest of several such stretches. But to count as hyperbolic it has to be larger in size than ε₂ in both, and no such range is 0.05 eV wide. Within that stretch it comes nearest at 1.28 eV, where ε is −2.8 + 21i along a, 2.9 + 26i along b and −2.6 + 27i along c."]}, "run_times": {"this_property": ["r²SCAN single point with independent-particle optics (18 atoms, 200 k-points, 100-point k-mesh for the optics, 243 bands, k·p interpolation between the k-points): 56 s on 16 vCPUs (AMD EPYC)."]}}